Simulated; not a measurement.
{"material": "amorphous SiO₂/largely crystalline HfO₂ with an oxide layer of 50% Mo and 50% Pm", "family": "dipole layers between amorphous silica and largely crystalline hafnia", "design": {"dopant": "Mo", "codopant": "Pm", "share": 50}, "added_cations_1e14_per_cm2": {"Mo": 3.63, "Pm": 3.63}, "method": "Learned potentials made this structure. NEP89 quenched the two films, and PET-MAD relaxed them, and then, with every mass set to 25 u, melted the middle of the stack at 5000 K, held it at 3200 K for 4.5 ps, cooled it to 1400 K in 9 ps and then to 100 K, and relaxed it. r²SCAN in our DFT code at 500 eV (PAW, Γ point, dipole correction) then relaxed it for up to 12 steps, towards 0.12 eV/Å. Atoms tagged 0 stayed where the potentials put them, and those tagged 2 moved as one body. The undoped stacks' and crystalline oxides' values were calculated beforehand in our DFT code, with the same PAW files. A threshold shift is the vacuum step of a blank, which is the same stack with a layer of HfO₂, less this stack's. The learned potential is poor for open 4f shells, so it melted La in place of Pm, and only the DFT relaxation tells the two apart. There Pm is trivalent, with its 4f electrons held in the core, so their levels are left out of the gap.", "check_against_measurements": "This method missed its check: for six elements, differences between mean shifts were 0.32 V off, where 0.25 was allowed and predicting no change gives 0.44. That supports a large change's direction, and not its size. The other quantities are unchecked. No measured shift was compared for Mo. No measured shift was compared for Pm.", "limits": "There is no silicon channel, gate metal or fixed charge, and the layer was put at the interface by hand. The potentials have no explicit long-range electrostatics. PET-MAD's energies favour large dipoles more than r²SCAN's do, so it probably exaggerates differences between layers. The slab's free faces can set its gap. The melt's height is fixed by an assumed volume for each oxide, which the added thickness mostly repeats.", "note": "This is one small glass. Its step scatters from glass to glass by 0.6 to 1.2 V, depending on the layer, so only the mean of many is a prediction. A state's shares are as our DFT code divides it among the atoms, and another division would give other shares.", "caution": "Some of these results are doubtful; see the notes after them.", "zero_of_the_shifts": "The blank only adds HfO₂ to HfO₂, which should shift nothing, yet its vacuum step lies 0.26 ± 0.05 V from that of the stack with no layer, for an unknown cause. So the zero of these shifts is unsure by about that much, and those from the blank were mostly more negative than the measured ones.", "threshold_shift_of_all_cells_V": {"mean": -0.366, "standard_error": 0.074, "cells": 124, "mean_from_the_stack_with_no_layer": -0.095}, "r2SCAN": {"vacuum_step_hafnia_less_silica_eV": -1.575, "slab_gap_eV": 3.18, "highest_filled_state_shares": {"O": 0.95, "Si": 0.01, "Hf": 0.02, "Pm": 0.02, "Mo": 0.01}, "lowest_empty_state_shares": {"O": 0.39, "Si": 0.01, "Hf": 0.03, "Pm": 0.01, "Mo": 0.57}, "threshold_shift_V": 0.607, "largest_force_left_eV_per_angstrom": 0.109, "dopants": {"Mo": {"effective_coordination_number": 4.02, "oxygen_bond_angstrom": 1.786, "share_of_its_oxygens_on_Si": 0.17, "share_of_its_oxygens_on_Hf": 0.33}, "Pm": {"effective_coordination_number": 5.46, "oxygen_bond_angstrom": 2.325, "share_of_its_oxygens_on_Si": 0.33, "share_of_its_oxygens_on_Hf": 0.48}}, "Si_O_Si_bridges": 43, "oxygens_on_one_Si": 10, "O_O_bonds": 0}, "structure_from_the_learned_potentials": {"cell_angstrom": [10.5, 10.5, 30.0], "elements": "O O O Si O O Si O O Si Si Si O O Si Si O Si O Si O Si Si Si O O Si O Si O O O Si Si O O Si O O Si O O Si O O O O O O O O O O Si O Si Si O O Si O O O O O O O O Si O O O O Hf Hf O O O O O O O O Hf Hf O O Hf O O O Hf O O O O Hf Hf O O O O Hf O Hf O O O Hf O Hf Hf O O O O O Hf Hf Hf O O O Hf Hf O O Hf O Hf O O O Hf O Hf O O O O Hf O Hf O O Pm O Mo O Pm O Mo O Mo O O O O O O O O O O O O Pm Mo O Pm", "tags": "01101111001111000100001000001101110101111011110100001100111001111000101021211221222121121211111111222211122221221211122112212211122222112112221111111111111111111111111111", "positions_angstrom": [[9.99, 1.163, 5.263], [6.665, 1.064, 10.896], [6.612, 7.356, 12.211], [6.334, 0.602, 7.052], [10.457, 8.532, 9.2], [7.205, 2.379, 16.79], [6.566, 1.004, 16.21], [1.084, 9.341, 11.479], [8.33, 4.993, 7.755], [7.31, 4.896, 9.019], [10.411, 1.556, 9.118], [4.19, 8.742, 9.649], [8.083, 9.452, 13.133], [0.173, 2.789, 10.135], [10.016, 8.405, 7.643], [2.273, 7.023, 6.873], [2.165, 5.665, 5.974], [8.594, 9.553, 14.679], [5.89, 4.426, 8.339], [10.462, 2.546, 6.052], [2.137, 4.033, 8.044], [7.879, 7.685, 5.829], [4.09, 3.952, 11.256], [8.198, 4.75, 6.138], [9.816, 9.944, 7.142], [5.176, 10.099, 6.5], [4.969, 8.501, 6.722], [7.59, 0.715, 6.034], [4.395, 0.267, 14.266], [6.821, 6.239, 9.806], [8.616, 7.689, 7.267], [4.521, 2.476, 10.756], [10.013, 4.227, 10.437], [7.948, 8.332, 11.928], [2.608, 6.528, 8.398], [8.405, 4.226, 10.078], [9.007, 10.452, 5.817], [10.233, 4.408, 12.066], [3.036, 4.708, 10.318], [7.611, 0.182, 9.904], [4.601, 10.215, 10.24], [3.49, 7.952, 6.278], [5.792, 6.541, 11.027], [1.696, 5.914, 17.429], [9.006, 0.931, 9.632], [4.568, 0.716, 12.694], [8.546, 9.016, 5.066], [10.217, 9.854, 14.76], [6.987, 0.029, 8.417], [0.841, 7.789, 6.922], [8.214, 6.169, 5.295], [1.482, 3.083, 5.691], [4.561, 7.532, 10.677], [5.063, 0.97, 11.179], [6.249, 7.796, 5.984], [5.566, 3.624, 6.94], [2.044, 5.19, 9.155], [9.214, 7.382, 11.952], [1.059, 0.452, 9.316], [2.477, 4.132, 6.459], [10.492, 2.224, 7.634], [5.381, 1.252, 15.12], [7.738, 9.2, 10.566], [2.612, 8.894, 9.367], [5.272, 5.064, 11.531], [5.664, 2.043, 7.252], [4.088, 3.887, 6.312], [4.992, 8.235, 8.311], [1.166, 9.429, 9.888], [6.736, 4.058, 5.891], [0.504, 5.326, 9.72], [9.41, 3.754, 5.708], [3.61, 0.418, 22.921], [8.908, 0.365, 20.865], [2.197, 5.675, 23.406], [2.485, 5.704, 21.213], [7.86, 3.993, 19.278], [8.818, 2.176, 24.885], [8.82, 9.172, 24.886], [7.243, 5.827, 17.464], [1.082, 0.425, 23.12], [6.333, 3.926, 23.121], [0.76, 9.176, 24.932], [6.501, 5.701, 19.474], [10.114, 0.424, 24.512], [7.784, 2.165, 21.297], [2.841, 0.461, 14.815], [2.198, 9.175, 23.406], [5.026, 5.636, 21.139], [8.819, 5.676, 24.888], [7.898, 0.211, 19.203], [1.067, 0.657, 15.626], [10.271, 5.574, 21.029], [8.708, 2.214, 12.825], [2.395, 6.433, 12.578], [2.501, 3.902, 19.251], [6.499, 9.25, 18.912], [9.146, 3.852, 20.77], [8.862, 7.419, 22.928], [3.568, 9.173, 24.879], [8.862, 0.42, 22.929], [0.76, 2.176, 24.933], [1.39, 9.009, 19.475], [2.637, 9.108, 21.217], [3.936, 7.296, 20.834], [6.334, 0.427, 23.12], [3.609, 3.922, 22.922], [1.081, 3.925, 23.118], [4.862, 7.425, 24.507], [10.175, 1.983, 20.428], [7.45, 9.176, 23.413], [2.196, 2.176, 23.405], [7.761, 9.099, 21.307], [6.008, 2.175, 24.934], [8.019, 7.583, 19.15], [9.699, 6.349, 16.705], [5.905, 0.266, 17.509], [4.861, 0.424, 24.506], [10.114, 3.924, 24.512], [1.241, 2.316, 19.199], [0.845, 1.676, 17.296], [1.083, 7.424, 23.119], [6.335, 7.426, 23.122], [3.89, 3.953, 20.757], [4.862, 3.925, 24.506], [6.008, 5.674, 24.934], [10.466, 4.047, 18.979], [1.24, 5.633, 19.535], [7.747, 5.77, 21.173], [7.448, 2.176, 23.412], [3.567, 2.173, 24.876], [3.569, 5.676, 24.877], [0.762, 5.674, 24.932], [10.114, 7.424, 24.512], [4.818, 2.175, 20.874], [9.172, 7.442, 20.824], [3.611, 7.421, 22.921], [5.476, 7.531, 19.555], [2.158, 0.447, 19.366], [8.859, 3.923, 22.929], [7.449, 5.676, 23.414], [6.008, 9.177, 24.933], [3.571, 0.571, 20.862], [5.061, 10.144, 19.981], [9.501, 8.986, 17.484], [8.807, 4.136, 17.069], [4.132, 5.59, 14.747], [2.369, 7.427, 16.792], [0.409, 2.128, 14.445], [0.548, 7.925, 13.052], [5.213, 4.188, 19.145], [8.551, 7.592, 17.195], [4.846, 9.234, 14.441], [9.805, 3.276, 13.515], [1.967, 7.44, 15.09], [3.332, 3.733, 12.702], [1.291, 4.689, 14.51], [8.865, 4.22, 14.627], [4.107, 7.423, 16.869], [6.757, 8.368, 17.076], [8.337, 8.009, 15.188], [0.146, 7.355, 19.345], [10.324, 9.392, 20.721], [7.772, 0.159, 15.488], [2.666, 7.39, 19.267], [2.32, 2.258, 21.248], [6.353, 2.104, 19.144], [2.759, 5.17, 13.728], [1.69, 9.061, 17.353], [5.784, 7.405, 15.138]]}, "structure_after_r2SCAN": {"cell_angstrom": [10.5, 10.5, 30.0], "elements": "O O O Si O O Si O O Si Si Si O O Si Si O Si O Si O Si Si Si O O Si O Si O O O Si Si O O Si O O Si O O Si O O O O O O O O O O Si O Si Si O O Si O O O O O O O O Si O O O O Hf Hf O O O O O O O O Hf Hf O O Hf O O O Hf O O O O Hf Hf O O O O Hf O Hf O O O Hf O Hf Hf O O O O O Hf Hf Hf O O O Hf Hf O O Hf O Hf O O O Hf O Hf O O O O Hf O Hf O O Pm O Mo O Pm O Mo O Mo O O O O O O O O O O O O Pm Mo O Pm", "tags": "01101111001111000100001000001101110101111011110100001100111001111000101021211221222121121211111111222211122221221211122112212211122222112112221111111111111111111111111111", "positions_angstrom": [[9.99, 1.163, 5.263], [6.677, 1.054, 10.87], [6.637, 7.375, 12.204], [6.334, 0.602, 7.052], [10.468, 8.548, 9.196], [7.171, 2.6, 16.631], [6.575, 1.205, 16.048], [1.143, 9.445, 11.432], [8.33, 4.993, 7.755], [7.31, 4.896, 9.019], [10.421, 1.549, 9.107], [4.196, 8.772, 9.632], [8.02, 9.602, 12.996], [0.175, 2.776, 10.128], [10.016, 8.405, 7.643], [2.273, 7.023, 6.873], [2.165, 5.665, 5.974], [8.551, 9.702, 14.525], [5.89, 4.426, 8.339], [10.462, 2.546, 6.052], [2.137, 4.033, 8.044], [7.879, 7.685, 5.829], [4.111, 3.983, 11.227], [8.198, 4.75, 6.138], [9.816, 9.944, 7.142], [5.176, 10.099, 6.5], [4.969, 8.501, 6.722], [7.59, 0.715, 6.034], [4.419, 0.339, 14.158], [6.831, 6.254, 9.79], [8.616, 7.689, 7.267], [4.573, 2.537, 10.678], [10.016, 4.214, 10.429], [7.953, 8.375, 11.899], [2.608, 6.528, 8.398], [8.404, 4.225, 10.079], [9.007, 10.452, 5.817], [10.249, 4.354, 12.057], [3.043, 4.73, 10.301], [7.625, 0.167, 9.89], [4.592, 10.271, 10.15], [3.49, 7.952, 6.278], [5.809, 6.579, 11.013], [1.671, 6.155, 17.186], [9.032, 0.9, 9.628], [4.501, 0.77, 12.583], [8.546, 9.016, 5.066], [10.192, 9.885, 14.6], [6.987, 0.029, 8.417], [0.841, 7.789, 6.922], [8.214, 6.169, 5.295], [1.482, 3.083, 5.691], [4.582, 7.589, 10.689], [5.065, 1.014, 11.099], [6.249, 7.796, 5.984], [5.566, 3.624, 6.94], [2.037, 5.193, 9.149], [9.242, 7.464, 12.008], [1.095, 0.467, 9.248], [2.477, 4.132, 6.459], [10.492, 2.224, 7.634], [5.407, 1.386, 14.934], [7.73, 9.161, 10.491], [2.622, 8.89, 9.326], [5.273, 5.11, 11.514], [5.664, 2.043, 7.252], [4.088, 3.887, 6.312], [4.992, 8.235, 8.311], [1.191, 9.457, 9.843], [6.736, 4.058, 5.891], [0.493, 5.318, 9.702], [9.41, 3.754, 5.708], [3.608, 0.66, 22.652], [8.899, 0.621, 20.602], [2.195, 5.917, 23.137], [2.457, 5.965, 20.918], [7.8, 4.212, 19.02], [8.816, 2.418, 24.616], [8.818, 9.414, 24.618], [7.132, 6.037, 17.154], [1.08, 0.668, 22.852], [6.331, 4.169, 22.852], [0.758, 9.418, 24.664], [6.439, 5.918, 19.229], [10.112, 0.667, 24.244], [7.745, 2.407, 21.017], [2.887, 0.478, 14.764], [2.196, 9.417, 23.137], [4.988, 5.869, 20.858], [8.817, 5.919, 24.619], [7.897, 0.484, 18.951], [1.114, 0.588, 15.577], [10.238, 5.789, 20.754], [8.745, 2.05, 12.715], [2.17, 6.424, 12.529], [2.45, 4.14, 18.98], [6.5, 9.487, 18.719], [9.1, 4.089, 20.5], [8.859, 7.662, 22.659], [3.566, 9.415, 24.61], [8.86, 0.662, 22.661], [0.757, 2.418, 24.665], [1.358, 9.284, 19.24], [2.604, 9.34, 20.963], [3.89, 7.542, 20.552], [6.332, 0.67, 22.851], [3.606, 4.164, 22.654], [1.078, 4.167, 22.849], [4.859, 7.667, 24.239], [10.158, 2.229, 20.188], [7.448, 9.418, 23.144], [2.194, 2.418, 23.136], [7.733, 9.336, 21.017], [6.005, 2.417, 24.665], [7.976, 7.708, 18.921], [9.617, 6.479, 16.508], [5.882, 0.521, 17.367], [4.859, 0.666, 24.237], [10.112, 4.166, 24.243], [1.206, 2.548, 18.936], [0.806, 1.798, 17.097], [1.081, 7.666, 22.851], [6.332, 7.669, 22.854], [3.864, 4.176, 20.464], [4.859, 4.167, 24.238], [6.006, 5.917, 24.666], [10.401, 4.272, 18.679], [1.186, 5.854, 19.256], [7.719, 5.982, 20.928], [7.446, 2.418, 23.144], [3.564, 2.415, 24.607], [3.566, 5.918, 24.608], [0.759, 5.916, 24.663], [10.111, 7.666, 24.243], [4.805, 2.404, 20.567], [9.148, 7.673, 20.564], [3.608, 7.663, 22.652], [5.437, 7.756, 19.297], [2.153, 0.694, 19.129], [8.856, 4.166, 22.661], [7.447, 5.918, 23.146], [6.006, 9.419, 24.665], [3.57, 0.812, 20.602], [5.06, 10.345, 19.8], [9.44, 9.137, 17.294], [8.694, 4.357, 16.874], [4.164, 5.836, 14.534], [2.352, 7.684, 16.625], [0.525, 2.058, 14.261], [0.585, 8.088, 12.976], [5.181, 4.388, 18.873], [8.48, 7.753, 16.971], [4.927, 9.329, 14.318], [9.827, 3.12, 13.417], [1.902, 7.752, 14.942], [3.352, 3.753, 12.668], [1.459, 4.698, 14.64], [8.91, 4.019, 14.6], [4.081, 7.636, 16.648], [6.701, 8.586, 16.9], [8.215, 8.157, 15.022], [0.137, 7.607, 19.13], [10.295, 9.647, 20.471], [7.814, 0.353, 15.371], [2.635, 7.684, 18.955], [2.315, 2.51, 20.987], [6.374, 2.334, 18.927], [2.761, 5.217, 13.654], [1.632, 9.387, 17.104], [5.772, 7.506, 15.051]]}, "notes_on_the_results": {"known_limit": "Where our DFT code holds a lanthanide's 4f shell in the core, it uses pslibrary's PAW files with an added f projector. That projector was set by agreement with VASP, so a repeat in VASP isn't wholly independent. "}, "run_times": ["melt and quench of 2 cells with the learned potential PET-MAD, 64 runs (170 atoms): 2,472 to 7,018 s each on 4 vCPUs (AMD EPYC, Intel Xeon).", "r²SCAN relaxation in our DFT code, 126 runs (170 atoms): 130 to 1,284 s each on 16 vCPUs (AMD EPYC, Intel Xeon).", "HSE06 single point in our DFT code, 4 runs (170 atoms): 498 to 1,972 s each on 16 vCPUs (AMD EPYC, Intel Xeon)."]}